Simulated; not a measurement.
{"material": "amorphous Al₀.₈B₀.₂O₁.₅ on AlGaAs₂", "family": "amorphous insulators on silicon, germanium and other cubic channels", "design": {"channel": "AlGaAs2", "host": "Al", "guest": "B", "share": 0.2, "nitrogen": 0}, "what": "one cell of amorphous Al₀.₈B₀.₂O₁.₅", "formula": "Al40B10O75", "method": "Quenched from the melt with the learned potential PET-MAD, which also gave the vibrations, and relaxed with its cell in r²SCAN (our DFT code). The gap with vibrations is from one snapshot, so its difference from the gap at rest is noisy. A gap is at Γ. It passes over one filled level for every 20 anions, and up to as many empty ones that are spread over fewer than ten atoms. Our DFT code is version 0.2.0, and VASP is version 6.6.1, in our patched build r10. PET-MAD gives forces in two ways, as the gradient of its energy and by a quicker direct prediction, which needn't agree with it. This cell was quenched with the gradient, and the glasses in the method's own check against measurements with the direct forces. The optical permittivity is from r²SCAN in VASP.", "check_against_measurements": {"summary": "This method failed its check, against internal photoemission from one group on 12 channels and photoemission from seven groups on silicon. Between channels, a change in the insulator's conduction edge over the channel's valence edge was 0.68 eV off (root mean square), where 0.5 was allowed and predicting no change gives 0.70. A change of insulator was 0.69 eV off for electrons, against 0.64, and 0.87 for holes, against 0.92. Without silica, both were about twice as far off as predicting no change. Against internal photoemission, the conduction edges of insulators other than silica lay 0.5 eV too low on silicon, on average, and 0.5 eV too high on germanium. Barriers for holes were 0.7 eV too high on average, and Al₂O₃'s and HfO₂'s on silicon 0.9 to 2.3 eV too high. Nine of the alloy channels weren't compared, SiGe among them. The channel's gap, which the barrier for electrons subtracts, is unchecked, as are the density, the permittivity and the bonds.", "properties": {}}, "caveats": ["By our own rule, a cell is partly crystallised if its cations' strongest Bragg peak is over half a perfect crystal's. Glassy ones have 0.15 to 0.4 of it, and some lie between.", "The hybrid's gaps of these glasses can miss those of real films by about 2 eV either way. Silica's is 9.9 eV against a measured 8.9 (Afanas'ev and Stesmans, 2000)."], "quench_ps": 13.8, "partly_crystallised": false, "density_g_cm3": 2.652, "optical_permittivity_zz": 2.513, "gap_ev": {"r2scan": 4.617, "hse06": 5.707, "dielectric_dependent_pbe0": 7.938, "dielectric_dependent_pbe0_with_vibrations": 7.348}, "cations": {"Al": {"anions_around": 4.45, "median_bond_angstrom": 1.811}, "B": {"anions_around": 3.1, "median_bond_angstrom": 1.384}}, "largest_force_left_ev_angstrom": 0.045, "structure_from_learned_potential": {"lattice_angstrom": [[11.436, 0.0, 0.0], [0.0, 11.436, 0.0], [0.0, 0.0, 11.436]], "sites_fractional": [["O", 0.2296, 0.5676, 0.5551], ["O", 0.8475, 0.7211, 0.0523], ["O", 0.157, 0.208, 0.3349], ["O", 0.6434, 0.9457, 0.1561], ["Al", 0.4357, 0.2645, 0.4405], ["O", 0.0994, 0.3665, 0.5291], ["Al", 0.0892, 0.6331, 0.7686], ["O", 0.2244, 0.9556, 0.7047], ["Al", 0.4275, 0.2809, 0.7181], ["O", 0.1235, 0.769, 0.4592], ["O", 0.5564, 0.7646, 0.2861], ["O", 0.8882, 0.5486, 0.2865], ["Al", 0.2956, 0.6095, 0.9365], ["O", 0.8885, 0.1265, 0.734], ["Al", 0.4134, 0.8186, 0.2611], ["O", 0.3796, 0.1099, 0.232], ["Al", 0.9491, 0.8047, 0.9648], ["Al", 0.524, 0.4911, 0.0541], ["Al", 0.2884, 0.819, 0.7536], ["Al", 0.1483, 0.2805, 0.206], ["B", 0.361, 0.2523, 0.9415], ["B", 0.7394, 0.3777, 0.9792], ["Al", 0.6509, 0.298, 0.2204], ["Al", 0.4181, 0.2703, 0.19], ["O", 0.0741, 0.0818, 0.8515], ["Al", 0.0815, 0.2238, 0.4625], ["B", 0.1213, 0.6793, 0.0958], ["O", 0.8977, 0.1822, 0.2256], ["Al", 0.0431, 0.0739, 0.6985], ["O", 0.8661, 0.4661, 0.5078], ["O", 0.9315, 0.2264, 0.4281], ["Al", 0.5483, 0.903, 0.0304], ["O", 0.6301, 0.6038, 0.1012], ["O", 0.1321, 0.1457, 0.5938], ["B", 0.7082, 0.0176, 0.4411], ["O", 0.285, 0.3619, 0.1874], ["Al", 0.8522, 0.6218, 0.7453], ["Al", 0.2137, 0.8709, 0.3708], ["O", 0.5342, 0.3604, 0.1341], ["O", 0.2415, 0.2672, 0.9063], ["O", 0.2931, 0.3638, 0.6921], ["O", 0.5213, 0.2665, 0.3169], ["Al", 0.7023, 0.8203, 0.5955], ["Al", 0.1866, 0.3792, 0.8052], ["O", 0.4061, 0.5152, 0.9651], ["O", 0.0288, 0.3816, 0.183], ["O", 0.0446, 0.3323, 0.7737], ["O", 0.6832, 0.3766, 0.5433], ["O", 0.8573, 0.3341, 0.6598], ["O", 0.3067, 0.7484, 0.8855], ["O", 0.6243, 0.8034, 0.957], ["Al", 0.3732, 0.0393, 0.0775], ["B", 0.8717, 0.236, 0.3273], ["O", 0.5665, 0.3979, 0.7216], ["O", 0.4474, 0.2712, 0.8701], ["O", 0.3681, 0.7684, 0.6317], ["O", 0.3746, 0.94, 0.3483], ["O", 0.8288, 0.7426, 0.6497], ["O", 0.6331, 0.4306, 0.954], ["B", 0.3738, 0.0589, 0.3428], ["O", 0.7535, 0.9395, 0.676], ["Al", 0.8783, 0.6818, 0.2005], ["Al", 0.9001, 0.2736, 0.8048], ["B", 0.4749, 0.8089, 0.6604], ["O", 0.5733, 0.7561, 0.6218], ["Al", 0.7403, 0.0906, 0.6717], ["O", 0.3719, 0.1202, 0.4476], ["O", 0.7748, 0.3188, 0.3207], ["Al", 0.6783, 0.472, 0.8073], ["O", 0.001, 0.9343, 0.6418], ["O", 0.1831, 0.5325, 0.8486], ["O", 0.6209, 0.125, 0.756], ["O", 0.4734, 0.9039, 0.7381], ["O", 0.9646, 0.7011, 0.8429], ["O", 0.0336, 0.647, 0.1705], ["O", 0.901, 0.1929, 0.9543], ["B", 0.7859, 0.4231, 0.5986], ["O", 0.8048, 0.7777, 0.2821], ["Al", 0.2147, 0.6475, 0.4316], ["Al", 0.1228, 0.9249, 0.0967], ["Al", 0.1586, 0.1447, 0.9628], ["Al", 0.706, 0.6852, 0.9905], ["O", 0.3324, 0.3699, 0.439], ["O", 0.798, 0.3732, 0.8723], ["O", 0.7194, 0.1019, 0.5174], ["Al", 0.1326, 0.8604, 0.5918], ["Al", 0.929, 0.2604, 0.0986], ["O", 0.8855, 0.9107, 0.8648], ["Al", 0.2469, 0.4205, 0.5492], ["O", 0.6516, 0.1556, 0.1579], ["O", 0.6539, 0.5249, 0.3364], ["Al", 0.2761, 0.0608, 0.5965], ["O", 0.088, 0.2066, 0.0815], ["O", 0.4768, 0.0184, 0.9523], ["O", 0.1745, 0.5406, 0.3153], ["Al", 0.4946, 0.046, 0.7909], ["Al", 0.7854, 0.4674, 0.376], ["O", 0.7402, 0.6097, 0.8611], ["Al", 0.6836, 0.8588, 0.296], ["O", 0.7557, 0.5148, 0.6787], ["O", 0.4344, 0.5645, 0.2032], ["B", 0.5899, 0.3585, 0.6105], ["O", 0.1568, 0.9032, 0.2369], ["O", 0.9829, 0.9559, 0.0428], ["B", 0.67, 0.0536, 0.205], ["O", 0.6892, 0.8963, 0.457], ["Al", 0.574, 0.613, 0.2486], ["O", 0.1008, 0.7763, 0.0284], ["O", 0.9869, 0.5488, 0.6922], ["O", 0.1497, 0.7532, 0.704], ["Al", 0.2906, 0.5178, 0.2088], ["O", 0.7145, 0.0294, 0.3179], ["O", 0.419, 0.8891, 0.1222], ["Al", 0.9367, 0.0459, 0.923], ["Al", 0.9838, 0.4154, 0.6156], ["O", 0.5029, 0.2825, 0.5768], ["O", 0.2076, 0.9615, 0.4938], ["O", 0.3825, 0.1274, 0.7003], ["Al", 0.8841, 0.8709, 0.7176], ["O", 0.7825, 0.3462, 0.0846], ["O", 0.2268, 0.0199, 0.0273], ["O", 0.2201, 0.6107, 0.0866], ["O", 0.3713, 0.2008, 0.0497], ["O", 0.3049, 0.7357, 0.3337], ["Al", 0.0339, 0.513, 0.2558]]}, "structure_after_r2scan": {"lattice_angstrom": [[11.503, -0.037, -0.354], [-0.037, 11.309, 0.168], [-0.354, 0.168, 11.506]], "sites_fractional": [["O", 0.2181, 0.5647, 0.5607], ["O", 0.8487, 0.7242, 0.0454], ["O", 0.1649, 0.2099, 0.3525], ["O", 0.6382, 0.9654, 0.1647], ["Al", 0.4226, 0.2654, 0.4453], ["O", 0.0891, 0.3654, 0.5259], ["Al", 0.0861, 0.6305, 0.7681], ["O", 0.2296, 0.9557, 0.7055], ["Al", 0.4254, 0.2762, 0.7216], ["O", 0.1157, 0.7624, 0.4434], ["O", 0.5742, 0.7605, 0.2843], ["O", 0.896, 0.5554, 0.2817], ["Al", 0.2927, 0.6049, 0.9402], ["O", 0.8484, 0.1278, 0.7731], ["Al", 0.4197, 0.7971, 0.2662], ["O", 0.3804, 0.108, 0.2359], ["Al", 0.952, 0.8012, 0.9549], ["Al", 0.5394, 0.4778, 0.0298], ["Al", 0.288, 0.8133, 0.7518], ["Al", 0.1625, 0.2839, 0.2235], ["B", 0.3523, 0.2511, 0.9448], ["B", 0.7636, 0.3767, 0.9722], ["Al", 0.6357, 0.3237, 0.2552], ["Al", 0.4212, 0.2704, 0.1892], ["O", 0.0742, 0.0789, 0.8395], ["Al", 0.08, 0.2187, 0.4674], ["B", 0.1236, 0.6826, 0.0927], ["O", 0.9004, 0.1795, 0.2217], ["Al", 0.1031, 0.0418, 0.7014], ["O", 0.8555, 0.4701, 0.5047], ["O", 0.9325, 0.2047, 0.4277], ["Al", 0.5428, 0.907, 0.0422], ["O", 0.625, 0.6022, 0.0867], ["O", 0.1486, 0.1403, 0.5913], ["B", 0.7026, 0.0237, 0.4479], ["O", 0.294, 0.3673, 0.1961], ["Al", 0.8528, 0.6225, 0.7425], ["Al", 0.2202, 0.8671, 0.3663], ["O", 0.5295, 0.3756, 0.1421], ["O", 0.2314, 0.267, 0.9116], ["O", 0.2898, 0.3601, 0.6939], ["O", 0.5082, 0.2785, 0.3291], ["Al", 0.6933, 0.8201, 0.5954], ["Al", 0.1879, 0.3772, 0.8015], ["O", 0.4075, 0.5132, 0.9662], ["O", 0.0396, 0.3821, 0.1912], ["O", 0.0456, 0.3354, 0.7593], ["O", 0.6709, 0.3775, 0.5441], ["O", 0.8539, 0.331, 0.6529], ["O", 0.3006, 0.7448, 0.8863], ["O", 0.6253, 0.8179, 0.9685], ["Al", 0.3632, 0.0366, 0.0805], ["B", 0.8755, 0.2258, 0.3232], ["O", 0.5666, 0.3955, 0.7233], ["O", 0.4347, 0.2734, 0.8737], ["O", 0.3585, 0.7583, 0.6315], ["O", 0.3848, 0.9308, 0.35], ["O", 0.8268, 0.7458, 0.6427], ["O", 0.6493, 0.4193, 0.9494], ["B", 0.3802, 0.0505, 0.3439], ["O", 0.7459, 0.939, 0.676], ["Al", 0.8871, 0.6948, 0.1958], ["Al", 0.9058, 0.2753, 0.7995], ["B", 0.4645, 0.803, 0.6622], ["O", 0.5634, 0.7616, 0.6215], ["Al", 0.7183, 0.0896, 0.685], ["O", 0.3755, 0.1115, 0.4492], ["O", 0.7843, 0.3157, 0.3201], ["Al", 0.6833, 0.4714, 0.802], ["O", 0.006, 0.9376, 0.6272], ["O", 0.1833, 0.528, 0.8475], ["O", 0.6016, 0.1157, 0.7644], ["O", 0.4582, 0.8914, 0.7459], ["O", 0.9677, 0.6848, 0.8482], ["O", 0.0388, 0.6529, 0.1676], ["O", 0.9551, 0.2048, 0.9523], ["B", 0.7791, 0.4232, 0.5941], ["O", 0.8151, 0.7897, 0.2739], ["Al", 0.2143, 0.6436, 0.4342], ["Al", 0.1155, 0.9325, 0.0936], ["Al", 0.1302, 0.1552, 0.9682], ["Al", 0.7037, 0.6919, 0.9824], ["O", 0.3252, 0.3752, 0.4481], ["O", 0.8083, 0.3747, 0.8625], ["O", 0.699, 0.1041, 0.5275], ["Al", 0.1221, 0.8458, 0.5722], ["Al", 0.9509, 0.263, 0.1046], ["O", 0.9016, 0.9024, 0.8442], ["Al", 0.2377, 0.4173, 0.5519], ["O", 0.6347, 0.1805, 0.1811], ["O", 0.6573, 0.4946, 0.3052], ["Al", 0.2871, 0.0571, 0.5831], ["O", 0.1059, 0.2033, 0.107], ["O", 0.4617, 0.0155, 0.9563], ["O", 0.1809, 0.5411, 0.3157], ["Al", 0.4797, 0.0356, 0.799], ["Al", 0.7992, 0.4665, 0.3623], ["O", 0.733, 0.6165, 0.8534], ["Al", 0.6932, 0.8668, 0.2959], ["O", 0.7551, 0.5151, 0.6749], ["O", 0.4246, 0.6043, 0.2212], ["B", 0.5836, 0.357, 0.613], ["O", 0.157, 0.9047, 0.2332], ["O", 0.9767, 0.9624, 0.0288], ["B", 0.6624, 0.0737, 0.2178], ["O", 0.6904, 0.8975, 0.4565], ["Al", 0.5769, 0.61, 0.2329], ["O", 0.1023, 0.7824, 0.0251], ["O", 0.9825, 0.552, 0.6844], ["O", 0.1432, 0.7524, 0.6979], ["Al", 0.2953, 0.5242, 0.2151], ["O", 0.7188, 0.0424, 0.3281], ["O", 0.4176, 0.8844, 0.1298], ["Al", 0.9308, 0.0496, 0.8963], ["Al", 0.9807, 0.4145, 0.6147], ["O", 0.4957, 0.279, 0.5824], ["O", 0.2141, 0.9479, 0.4936], ["O", 0.3784, 0.1229, 0.7], ["Al", 0.886, 0.8802, 0.6974], ["O", 0.8212, 0.3542, 0.0723], ["O", 0.2166, 0.026, 0.0249], ["O", 0.2181, 0.6088, 0.0849], ["O", 0.374, 0.2017, 0.054], ["O", 0.3072, 0.7346, 0.3501], ["Al", 0.0397, 0.5168, 0.2533]]}, "run_times": ["r²SCAN and HSE06 on the channel's crystal in our DFT code (8 atoms): 41 s on 16 vCPUs (AMD EPYC).", "melt and quench of the insulator on the channel with PET-MAD, 10 runs (260 atoms): 678 to 2,804 s each on 16 vCPUs (AMD EPYC, Intel Xeon).", "r²SCAN relaxation of the stack in our DFT code, 10 runs (260 atoms): 197 to 382 s each on 16 vCPUs (AMD EPYC, Intel Xeon).", "melt, quench and vibrations of the glass with PET-MAD, on its energy's gradient, 6 runs (125 atoms): 3,114 to 3,451 s each on 4 vCPUs (Intel Xeon).", "r²SCAN relaxation of the glass in our DFT code, 6 runs (125 atoms): 137 to 640 s each on 16 vCPUs (AMD EPYC, Intel Xeon).", "levels of the glass in our DFT code, once with HSE06 and twice with dielectric-dependent PBE0, 6 runs (125 atoms): 153 to 411 s each on 16 vCPUs (AMD EPYC, Intel Xeon)."]}